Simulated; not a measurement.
{"formula": "La8Sn3Sb3", "space_group": "C2", "property": "magnetic moments under pressure", "method": {"name": "r²SCAN+rVV10, from cells of slightly less and more volume with the shape and atoms relaxed, at 0 K", "program": "dft", "known_error": "In our tests of r²SCAN on three strongly magnetic metals, the net moment's fall with pressure was within 12% of the measured one in two of them, but three times too small in YFe₂, and in 29 crystals whose d ln m/d ln V was 1 or more, another meta-GGA found no magnetic order in half, and typically differed by a factor of two in the rest."}, "notes": ["The values leave out spin–orbit coupling."], "caution": "Some of these results are doubtful; see the notes after them.", "values": {"log_moment_slope_with_log_volume": null, "hydrostatic_bulk_modulus_GPa": 52.6}, "structure": {"cell": {"a": 13.771, "b": 9.737, "c": 9.725, "beta": 134.95}, "sites": [["La", "4c", 0.0696, 0, 0.7502], ["La", "4c", 0.0714, 0.3582, 0.8912], ["La", "4c", 0.1786, 0.7497, 0.2494], ["La", "4c", 0.1789, 0.6105, 0.6092], ["Sn", "2a", 0, 0.0552, 0], ["Sn", "4c", 0.1246, 0.6793, 0.8753], ["Sb", "2b", 0, 0.3038, 0.5], ["Sb", "4c", 0.2492, 0.4297, 0.3744]], "relaxed_in": "r²SCAN+rVV10", "starting_structure": "a guess, made by putting other elements into another crystal's structure, and relaxing or resizing it with learned potentials"}, "ground_state": {"method": "r²SCAN+rVV10", "program": "dft", "energy_above_hull_meV_per_atom": 1, "magnetic_order": "ferromagnetic", "kind_of_order_is_decided_in_this_method": false}, "notes_on_the_results": {"notes": ["With 2% less and more volume (steps of 0.02 in ln V), and the shape and atoms relaxed, in the same magnetic order, the pressure changes by +1.08 and −1.02 GPa, which is a bulk modulus of 52.6 GPa. Each 1% of volume changes a by 0.34%, b by 0.33% and c by 0.35%, and the angles too.", "The integral of the spin density's size, which is 0.15 μB per atom, changes by −42.02% when squeezed and by +20.72% when stretched. Those make no single slope, as where the spin state changes. The squeezed side alone gives a d ln m/d ln V of 21.01 and the stretched side 10.36, and neither counts as a result.", "The remaining notes are on the crystal's structure and ground state.", "The magnetic order is undecided, since the lowest states are too close to rank with confidence. DFT often gives a metal weak moments that the real one lacks, so this one's may not be real."]}, "run_times": {"this_property": ["r²SCAN+rVV10 relaxation in a fixed cell, 7 runs (14 atoms, 192 k-points, spin-polarised): from 2.1 min (3 steps) to 9.6 min (4 steps) on 16 vCPUs, summing to 45 min."]}}